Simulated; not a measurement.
{"formula": "Li4GaSbO6", "space_group": "C2", "property": "effective masses", "method": {"name": "r²SCAN without spin–orbit coupling or phonons, as the bare bands' conductivity masses, averaged over each edge's carriers at 300 K", "program": "The DFT code and BoltzTraP2 26.3.1", "known_error": "We have no test on bands as narrow as its holes', whose masses depend strongly on the functional, and whose real carriers often hop as small polarons, while in our tests the electrons' masses of 12 semiconductors were 8% off HSE06's."}, "notes": ["A carrier's mass is the harmonic mean over directions.", "The distance to the next band is the least at one k-point, among the states within 0.1 eV of the edge.", "Coordinates of k are in the reciprocal axes of the conventional cell.", "The remaining notes are on the crystal's structure and ground state.", "The gap in r²SCAN is typically 20 to 30% too narrow, by our tests."], "structure": {"cell": {"a": 5.128, "b": 8.858, "c": 5.135, "beta": 109.62}, "sites": [["Li", "2a", 0, 0, 0], ["Li", "2a", 0, 0.3191, 0], ["Li", "2a", 0, 0.6714, 0], ["Li", "2b", 0, 0.1612, 0.5], ["Ga", "2b", 0, 0.8294, 0.5], ["Sb", "2b", 0, 0.4948, 0.5], ["O", "4c", 0.222, 0.6611, 0.7324], ["O", "4c", 0.2447, 0.4848, 0.2722], ["O", "4c", 0.2466, 0.8392, 0.2697]], "relaxed_in": "r²SCAN", "starting_structure": "a calculated one from the Open Quantum Materials Database"}, "values": {"electron_mass_mₑ": 0.53, "electron_masses_by_direction_mₑ": {"at 8° from c": 0.62, "across that direction": 0.5}, "electron_density_of_states_mass_mₑ": 0.52, "effective_density_of_conduction_states_at_300_K_per_cm3": 9.5e+18, "conduction_bottom_at": "Γ", "distance_to_the_next_conduction_band_eV": 3.07, "hole_mass_mₑ": 3.3, "hole_masses_by_direction_mₑ": {"at 5° from the normal to the ab plane": 2.5, "along b": 3.8, "at 5° from a": 4.2}, "hole_density_of_states_mass_mₑ": 8.6, "effective_density_of_valence_states_at_300_K_per_cm3": 6.3e+20, "valence_top_at": "zone-boundary point k = (0, 1, 0)", "distance_to_the_next_valence_band_eV": 0.01}, "ground_state": {"method": "r²SCAN", "program": "dft", "energy_above_hull_meV_per_atom": 0, "magnetic_order": "none"}, "run_times": {"this_property": ["r²SCAN single point with band energies (12 atoms, 84 k-points, bands at 150 k-points): 26 s on 4 vCPUs (Intel Xeon).", "r²SCAN single point with band energies, 4 runs (12 atoms, 84 k-points): from 9 s to 29 s (both of those: bands at 320 k-points) on 16 vCPUs, summing to 72 s.", "BoltzTraP2, band interpolation and Boltzmann transport (12 atoms, 6 bands, 675 irreducible k-points): 22 s on 4 vCPUs (AMD EPYC).", "Together these used 22 vCPU-minutes."]}}